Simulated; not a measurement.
{"formula": "CsBiGeS4", "space_group": "P2_1/c", "property": "relaxed structure and ground state", "method": {"name": "rVV10", "program": "VASP 6.6.1", "in_general": "The crystal is relaxed with density functional theory in VASP, a plane-wave PAW code, using rVV10, a nonlocal van der Waals functional, with spin. DFT starts from a learned potential's guess (PET-MAD or PET-OMat) where that lies near the starting structure, and from the starting structure too where the guess goes far. A few collinear magnetic orders are tried wherever a moment survives, and the relaxation keeps the starting symmetry unless such an order lowers it. All this is at 0 K, for perfectly ordered crystals, without zero-point energy, spin–orbit coupling or a Hubbard U. VASP gives the energies, forces and stresses, and our own optimiser moves the atoms and the cell, with the stress corrected for the finite cutoff.", "caveats": ["Spin–orbit coupling, which is left out, may narrow this gap. In our tests on 266 insulators with bismuth, pooled over methods from PBE and r²SCAN to hybrids and G₀W₀, it took 0.45 eV off the gap in the median, and up to 1.7."]}, "structure": {"cell": {"a": 6.657, "b": 6.902, "c": 19.116, "beta": 112.47}, "sites": [["Cs", "4e", 0.2116, 0.2555, 0.4667], ["Bi", "4e", 0.3162, 0.7156, 0.2774], ["Ge", "4e", 0.1194, 0.2277, 0.6609], ["S", "4e", 0.1464, 0.1711, 0.7812], ["S", "4e", 0.2348, 0.7596, 0.4128], ["S", "4e", 0.3128, 0.5151, 0.1393], ["S", "4e", 0.2963, 0.0043, 0.1484]], "relaxed_in": "rVV10", "starting_structure": "a measured one from the Crystallography Open Database", "before_relaxation": {"space_group": "P2_1/c", "cell": {"a": 6.547, "b": 6.928, "c": 18.888, "beta": 110.17}, "sites": [["Cs", "4e", 0.2272, 0.2452, 0.4649], ["Bi", "4e", 0.3212, 0.6867, 0.2776], ["Ge", "4e", 0.1243, 0.2187, 0.6595], ["S", "4e", 0.1519, 0.1623, 0.779], ["S", "4e", 0.2212, 0.7455, 0.409], ["S", "4e", 0.2991, 0.5276, 0.1351], ["S", "4e", 0.3047, 0.0183, 0.148]]}}, "values": {"volume_Å3_per_atom": 28.99, "density_g_per_cm3": 4.44, "formation_energy_eV_per_atom": -0.707, "band_gap_eV": 1.7, "least_direct_gap_eV": 1.78, "magnetic_order": "none"}, "measured": ["Measured at 153 K: a = 6.547 Å, b = 6.928 Å, c = 18.888 Å and β = 110.17° (Yao et al., Inorganic Chemistry, 2002; COD 4319065). The relaxed volume is 0.9% larger. In the measured cell, the relaxed fractional coordinates put every atom within 0.21 Å of its measured place."], "notes_on_the_results": {"notes": ["Relaxed CsBiGeS₄: space group P2_1/c, 28 atoms in the primitive cell, 28.99 Å³ per atom, 4.44 g/cm³", "Neighbours: Cs has 8 S at 3.44 to 3.69 Å [1 more S at 4.40 Å]. Bi has 7 S at 2.83 to 3.15 Å. Ge has 4 S (1 at 2.24, 2 at 2.25 and 1 at 2.27 Å) [GeS₄ tetrahedron, angles 103 to 117°]. S1 has 1 Ge at 2.27 Å, 2 Bi at 2.91 and 2.95 Å and 1 Cs at 3.44 Å. S2 has 1 Ge at 2.24 Å, 1 Bi at 2.86 Å (Ge–S–Bi 87°) and 3 Cs (1 at 3.52, 1 at 3.59 and 1 at 3.65 Å). S3 and S4 have 1 Ge at 2.25 Å, 2 Bi at 2.83 to 3.15 Å and 2 Cs at 3.62 to 3.69 Å. The shortest Bi–Ge distance is 3.50 Å and Cs–Ge 3.99 Å.", "Formation energy: −0.707 eV per atom, from bcc Cs (space group Im-3m), rhombohedral Bi (space group R-3m), Ge (space group Fd-3m) and orthorhombic S₈ (space group Fddd).", "Magnetism: no moments survive from a start with parallel spins.", "Band gap (rVV10): 1.70 eV, indirect, from Γ to the zone-boundary point k = (0.5, 0, −1). The least direct gap is 1.78 eV, at the zone-boundary point k = (0.5, 0, −1). Spin–orbit coupling, which is left out, may narrow this gap. In our tests on 266 insulators with bismuth, pooled over methods from PBE and r²SCAN to hybrids and G₀W₀, it took 0.45 eV off the gap in the median, and up to 1.7. Here k is in the reciprocal axes of the conventional cell."]}, "run_times": {"this_calculation": ["VASP, rVV10 single point, 2 runs (28 atoms): 2.0 min (9 k-points, spin-polarised, light settings) and 5.8 min (32 k-points) on 32 vCPUs.", "The learned potential PET-OMat, finite-difference Hessian to precondition DFT's relaxation (28 atoms): 11 s on 4 vCPUs (Intel Xeon).", "VASP, rVV10 relaxation (28 atoms, 9 k-points, 6 steps): 9.1 min on 32 vCPUs (AMD EPYC).", "VASP, rVV10 single point with band energies (28 atoms, 12 k-points, bands at 74 k-points): 16 min on 32 vCPUs (AMD EPYC).", "Together these used 18 vCPU-hours."]}}